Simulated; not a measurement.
{"formula": "RbEu2F7", "space_group": "Cmmm", "property": "Mössbauer parameters", "of": {"nucleus": "151Eu"}, "method": {"name": "r²SCAN", "program": "dft", "known_error": "In our tests its isomer shifts missed 26 measured ones by 1.3 mm/s on average, of a range of 14."}, "notes": ["The parameters are for atoms at rest. Velocities are for the γ ray of 21.54 keV. The coupling is eQVzz, for the ground level's tabulated quadrupole moment Q of +903 mb (Stone, IAEA, INDC(NDS)-0833, 2021).", "The isomer shift is against EuF₃, from the density at the nucleus by a straight line that is fitted to the measured shifts of 26 sites. It spreads the shifts of Eu(II) about half as widely again as they are measured. For Eu(III) it has held only in oxides and a fluoride. Beside Cl and Br, r²SCAN left that ion partly divalent, and its shift 4 mm/s too low. We haven't compared this nucleus's calculated couplings with measured ones.", "Spin–orbit coupling is left out, which can move the gradients at and beside Eu. In our tests it moved some heavy elements' by next to nothing, and Bi's in Bi₂Se₃ by over half.", "The gradients are those of the magnetic state, whose order, uneven filling of the orbitals or slight distortion can give a site a gradient or an asymmetry that the structure's symmetry forbids.", "The remaining notes are on the crystal's structure and ground state.", "r²SCAN puts Eu's filled 4f levels too high, which narrows the gap of a compound of divalent Eu or closes it, and its volume can be 5% too small. It also binds trivalent Eu too weakly, by about 0.6 eV for each Eu atom beyond its usual error, in our test against measurement.", "Beside the open 4f shell of trivalent Ce, Eu or Yb, the gap in r²SCAN usually opens at the 4f levels, and was 4 to 8 times too narrow in our tests on five oxides.", "r²SCAN can choose the wrong magnetic order, or give one to a crystal that really has none."], "caution": "The crystal's structure or ground state is in some doubt; see the notes after the results.", "structure": {"cell": {"a": 7.144, "b": 11.596, "c": 4.458}, "sites": [["Rb", "2a", 0, 0, 0], ["Eu", "4j", 0, 0.3075, 0.5], ["F", "2c", 0.5, 0, 0.5], ["F", "4i", 0, 0.2853, 0], ["F", "8q", 0.1896, 0.1444, 0.5]], "relaxed_in": "r²SCAN", "starting_structure": "a calculated one, made by putting other elements into a structure from the Materials Project or the Crystallography Open Database and relaxing it with the learned potential PET-OMat"}, "values": {"sites": {"Eu": {"isomer_shift_mm_per_s": 2.3, "quadrupole_coupling_mm_per_s": null}}}, "ground_state": {"method": "r²SCAN", "program": "dft", "energy_above_hull_meV_per_atom": 58, "magnetic_order": "ferrimagnetic", "kind_of_order_is_decided_in_this_method": false}, "notes_on_the_results": {"notes": ["At Eu the calculation gives a quadrupole coupling eQVzz of −4.55 to −2.69 mm/s, from Vzz = −3.62 to −2.14 towards a neighbouring F and η = 0.27 to 0.44, with Vzz in 10²¹ V/m².", "No quadrupole coupling is given as a value, since the f shell isn't half full, and this calculation can't be relied on for which of its orbitals are filled.", "No hyperfine field is given, since in our tests at Eu and Gd its contact part was 3 to 8 times the whole measured field.", "The remaining notes are on the crystal's structure and ground state.", "Its Eu has a moment of about 6 μB, which marks it as trivalent, or nearly so. The real trivalent ion has no moment in its ground state, since its orbital moment, which is left out here, cancels its spin. r²SCAN also puts its one empty majority-spin 4f level at or just above the Fermi level, which closes any real gap or makes it far too narrow.", "The magnetic order is undecided, since the states that were compared may fill their orbitals differently. Its opposed Eu moments are equal, as in an antiferromagnet, and it counts as ferrimagnetic only because the cell that was calculated lacks the symmetry that relates their sites in the structure that is given.", "In its magnetic order, a distortion shifts atoms by up to 0.04 Å, which is averaged out in the structure that is given."]}, "run_times": {"this_property": ["r²SCAN single point with electric field gradients (20 atoms, 126 k-points, spin-polarised): 3.3 min on 16 vCPUs (Intel Xeon)."]}}